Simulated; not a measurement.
{"step": "MoH2(EtCp)2* + O* → MoH2(EtCp)* + cyclo[C(CH2CH3)(O)CHCHCHCH]*", "abbreviations": {"EtCp": "ethylcyclopentadienyl, C7H9"}, "face": "Mo(110)", "about": "Part of a network of reactions for the thermal atomic layer deposition of Mo on itself. The slab was cut from the crystal at rev-vdW-DF2's lattice (a = 3.149 Å), and is 6.7 Å thick, with its lowest 50% of atoms held. In rev-vdW-DF2's tests of this slab with Cl, CO and an adatom, a finer k-mesh than the energies' moved an energy of adsorption by up to 0.03 eV (1.5%), a wider cell (where the site was the same) by 0.02 eV (0.8%), and more held layers by 0.02 eV (0.9%), where the percentages are of those energies' mean size. ", "method": "Plane-wave PAW DFT in our DFT code. rev-vdW-DF2 made the structures and vibrations, from starts that learned potentials proposed, and r²SCAN+rVV10, optB88-vdW and RPBE are single points on those structures. optB88-vdW is close kin to rev-vdW-DF2, so their agreement shows little, and RPBE has no dispersion, so it binds large fragments too weakly. A star marks what is adsorbed. Each fragment is alone in its cell on a clean face, where a film that grows is crowded and rough. Energies are electronic, with no zero-point energy unless they say so. The slab is Mo100, with its lowest 50 atoms held, in a cell of 1.75 nm² by 25 Å, with a dipole correction. Its k-mesh is 2×2 shifted for structures and 3×3 for energies, which are extrapolated from a Gaussian smearing of 0.2 eV. Each energy had a search for lower electronic states. rev-vdW-DF2's also tested for a magnet, and the other methods have spin only where it found one. Wavenumbers are with the slab held still, so by the reduced mass the stretch of a bond to one of its atoms is too low, by up to about half where that atom is much the lighter. Reactants and products are each at their lowest found, and apart, from runs that aren't among those timed here. For a metal complex that any cycle doses, a whole silane, H2, O2, O3 and N2O, that is only among the forms in which it lands from the gas. Atoms count as bonded within 1.22 times the sum of their covalent radii plus 0.1 Å, and hollows of different stacking aren't told apart.", "search": "The learned potential PET-MAD began 32 scans, and refined the lowest. Another learned potential climbed from 32 copies of the lowest tops. DFT tried 2 of the lowest paths, and a lower one may exist. Moves between sites and conformers are taken to be faster than the step. One calculator jumped between all these structures, which is the likely cause of any warning on its trajectory's energy.", "known_errors": ["Against 15 barriers of small molecules on Ru, Rh, Ir and NiAl, derived from measurements (three are those of functionals that match molecular beams, one of them RPBE), the mean absolute error was 0.41 eV (46% of the mean size) in rev-vdW-DF2, 0.50 (55%) in r²SCAN+rVV10, 0.35 (39%) in optB88-vdW and 0.16 (18%) in RPBE. On average rev-vdW-DF2 put the 7 from the gas 0.56 eV (77%) too low, the 5 splittings on the surface 0.29 eV (31%) too low and the 3 recombinations 0.28 eV (22%) too high. In rev-vdW-DF2, 29 differences between them of over 0.2 eV (0.87 on average) were 58% off, and 86% had the right sign. So rev-vdW-DF2 missed our pass mark (0.2 eV and 25%, with differences under 50% off and 85% right in sign). RPBE met it. Trends between faces are barely tested. No measured case had a halogen, a precursor or a large ligand, or was on Mo or a silicide.", "In all 26 whole reactions that were checked against tabulated enthalpies (of metal halides, carbonyls and RuO₄), all four methods put the way from the gaseous precursor to the film too far uphill, by a mean 1.6 to 1.9 eV a molecule (47% to 57% of the mean size). Their spread doesn't show this error, and how it's shared among the steps is unknown.", "A random 162 steps were searched again on PET-MAD alone, about three times as hard and from another seed. In rev-vdW-DF2 its top was over 0.1 eV lower (about 14% of a typical barrier) in 24, and that much higher in 11. Only 10 of the lower ones were converged saddles that lead to the products, and those were at most 0.5 eV lower.", "As a test of the program alone, VASP made r²SCAN+rVV10 single points on the same structures for 1099 steps of smaller fragments without spin. Its barriers differed from our DFT code's by a mean 0.004 eV (0.6% of their mean size), and by at most 0.03."], "outcome": "The top is a saddle that was converged on DFT's forces, with a negative curvature along its mode. DFT relaxations from its two sides gave the structures before and after it. Those could stop at 0.05 eV/Å, so either may be a shelf and no true minimum. It's the highest point of a path of several stages, not all of which DFT followed.", "top_above_the_reactants_eV": {"rev-vdW-DF2": 1.97, "r²SCAN+rVV10": 2.04, "optB88-vdW": 1.96, "RPBE": 2.04, "range": "0.08 eV, 4% of their mean size (0.08 eV without RPBE)"}, "reaction_energy_eV": {"rev-vdW-DF2": 1.18, "r²SCAN+rVV10": 1.19, "optB88-vdW": 1.1, "RPBE": 0.9, "range": "0.29 eV, 27% of their mean size (0.09 eV without RPBE)", "signs": "agree"}, "rates": {"about": "By transition-state theory, at kT/h over the highest in free energy of the top and the two sides, with no tunnelling, diffusion or count of equivalent paths. Where two fragments meet, a constant is per site, and is to be multiplied by both coverages. The adsorbate's atoms vibrate harmonically on a rigid slab, with imaginary modes and those under 50 cm⁻¹ raised to that, which understates the entropy of what is loosely bound.", "°C": [200, 300, 400], "forward": {"rev-vdW-DF2_zero_point_change_to_the_top_eV": 0.01, "rev-vdW-DF2_prefactor_over_the_top_at_300_°C_per_s": "2.3e+12", "log10_rate_constant_per_s": {"rev-vdW-DF2": [-8.8, -5.1, -2.5], "r²SCAN+rVV10": [-9.5, -5.7, -3.0], "optB88-vdW": [-8.7, -5.0, -2.4], "RPBE": [-9.5, -5.7, -3.0], "range": [0.8, 0.7, 0.6], "range_without_RPBE": [0.8, 0.7, 0.6]}}, "backward": {"rev-vdW-DF2_zero_point_change_to_the_top_eV": -0.05, "rev-vdW-DF2_prefactor_over_the_top_at_300_°C_per_s": "3.4e+12", "log10_rate_constant_per_s": {"rev-vdW-DF2": [4.7, 6.1, 7.1], "r²SCAN+rVV10": [3.9, 5.5, 6.5], "optB88-vdW": [3.9, 5.4, 6.5], "RPBE": [0.9, 3.0, 4.4], "range": [3.8, 3.1, 2.7], "range_without_RPBE": [0.8, 0.7, 0.6]}}}, "in_rev-vdW-DF2": {"apart": {"MoH2(EtCp)2*": "Mo to 4 Mo; C to 1 Mo (×3); C to 3 Mo; C to 2 Mo (×2); H to 1 Mo (×2)", "O*": "O to 3 Mo", "MoH2(EtCp)*": "Mo to 4 Mo; H to 2 Mo (×2)", "cyclo[C(CH2CH3)(O)CHCHCHCH]*": "O to 2 Mo; C to 1 Mo (×2); C to 3 Mo; C to 2 Mo"}, "along_the_path": {"before": {"eV_against_the_top_on_the_structures_mesh": -0.14, "parting_Mo1–C14_Å": 2.48, "forming_C9–O36_Å": 1.52, "bonded": "Mo to 4 Mo; C to 1 Mo (×2); C to 2 Mo (×3); H to 1 Mo (×2); O to 3 Mo"}, "top": {"eV_against_the_top_on_the_structures_mesh": 0.0, "parting_Mo1–C14_Å": 2.96, "forming_C9–O36_Å": 1.51, "bonded": "Mo to 4 Mo; C to 1 Mo (×2); C to 2 Mo (×3); H to 1 Mo (×2); O to 3 Mo"}, "after": {"eV_against_the_top_on_the_structures_mesh": -0.07, "parting_Mo1–C14_Å": 3.35, "forming_C9–O36_Å": 1.5, "bonded": "Mo to 4 Mo; C to 1 Mo (×2); C to 2 Mo (×3); H to 2 Mo; H to 1 Mo; O to 3 Mo"}}, "at_the_top": {"bonds_to_the_slab_Å": {"Mo1–Mo(s)": [2.63, 2.64, 2.77, 3.07], "C9–Mo(s)": [2.4], "C10–Mo(s)": [2.27, 2.45], "C12–Mo(s)": [2.41, 2.42], "C14–Mo(s)": [2.19], "C16–Mo(s)": [2.38, 2.47], "H34–Mo(s)": [1.92], "H35–Mo(s)": [1.89], "O36–Mo(s)": [2.11, 2.22, 2.26]}, "own_bonds_Å": {"C2–C6": 1.53, "C6–C9": 1.52, "C9–C10": 1.57, "C10–C12": 1.53, "C12–C14": 1.49, "C9–C16": 1.54, "C14–C16": 1.5, "C18–C22": 1.53, "Mo1–C25": 2.38, "C22–C25": 1.5, "Mo1–C26": 2.34, "C25–C26": 1.43, "Mo1–C28": 2.3, "C26–C28": 1.43, "Mo1–C30": 2.34, "C28–C30": 1.43, "Mo1–C32": 2.36, "C25–C32": 1.43, "C30–C32": 1.43, "Mo1–H34": 1.89, "Mo1–H35": 1.83, "C9–O36": 1.51}, "bader_charge_e": -2.21, "bader_charges_e": {"Mo1": 0.75, "C2": 0.03, "C6": 0.06, "C9": 0.35, "C10": -0.37, "C12": -0.31, "C14": -0.24, "C16": -0.34, "C18": 0.03, "C22": 0.07, "C25": -0.11, "C26": -0.14, "C28": -0.18, "C30": -0.13, "C32": -0.14, "O36": -1.08}, "work_function_eV": {"clean": 4.84, "with_it": 3.81}, "d_band_centre_of_the_bonded_atoms_when_clean_eV": -0.2, "largest_move_of_a_slab_atom_Å": 0.26, "wavenumbers_cm-1": "86i 28 50 56 75 78 81 99 115 131 157 165 199 229 243 250 257 271 303 336 339 355 362 395 414 427 447 477 490 494 532 574 582 584 617 656 689 723 741 759 770 788 799 812 825 830 869 870 882 890 912 921 945 965 997 1000 1008 1024 1031 1038 1045 1057 1065 1070 1085 1119 1163 1189 1196 1210 1219 1225 1243 1254 1273 1296 1300 1341 1349 1361 1362 1377 1387 1413 1426 1442 1446 1448 1455 1460 2822 2846 2909 2923 2935 2941 2944 2946 2958 2971 3008 3008 3008 3015 3016 3121 3135 3139", "structure_Å": "Mo1 0.00 0.00 2.08; C2 5.95 0.34 4.20; H3 6.77 0.74 3.58; H4 5.10 1.03 4.13; H5 6.29 0.33 5.25; C6 5.58 -1.07 3.75; H7 4.77 -1.49 4.39; H8 6.44 -1.75 3.85; C9 5.09 -1.16 2.31; C10 4.66 -2.60 1.85; H11 5.22 -3.42 2.35; C12 3.14 -2.65 2.02; H13 2.70 -3.45 2.64; C14 2.67 -1.27 2.32; H15 2.12 -1.09 3.25; C16 3.82 -0.38 1.93; H17 3.79 0.66 2.31; C18 2.04 2.11 4.82; H19 2.94 2.20 5.45; H20 2.36 2.06 3.77; H21 1.46 3.03 4.95; C22 1.23 0.87 5.21; H23 1.87 -0.03 5.18; H24 0.91 0.96 6.26; C25 0.00 0.64 4.38; C26 -0.72 1.61 3.62; H27 -0.44 2.65 3.48; C28 -1.85 0.98 3.02; H29 -2.66 1.49 2.48; C30 -1.86 -0.39 3.44; H31 -2.61 -1.13 3.18; C32 -0.71 -0.60 4.26; H33 -0.41 -1.54 4.71; H34 0.22 -1.82 1.63; H35 1.44 1.11 1.87; O36 6.19 -0.63 1.42; Mo(s) -1.65 1.13 0.16; Mo(s) -0.79 -1.47 0.04; Mo(s) 1.05 1.25 0.03; Mo(s) 1.97 -1.49 0.25; Mo(s) 4.69 -1.36 -0.05; Mo(s) 5.62 -3.96 0.05; Mo(s) 2.88 -3.99 0.03; Mo(s) 3.70 1.20 0.04; Mo(s) 6.48 1.14 0.05; Mo(s) 7.51 -1.49 0.02"}}, "notes": ["Whatever has over nine atoms other than H is in a wider cell than the rest. Each energy is taken against its own cell's clean slab."], "doubts": ["Some of these results are doubtful; see the notes after them."], "notes_on_the_results": {"doubts": ["MoH2(EtCp)2* has a ring that lies on the slab, and holds its Mo by only one carbon, so it's well on the way to splitting."]}, "run_times": ["a search for a fragment's poses with the learned potential PET-MAD (135 atoms): 2,221 s on 16 vCPUs (Intel Xeon).", "a search for a step's saddles with the learned potential PET-MAD (136 atoms): 4,175 s on 16 vCPUs (Intel Xeon).", "rev-vdW-DF2 search for a saddle and its ends in our DFT code, with the learned potential PET-MAD choosing the steps (136 atoms): 2,142 s on 16 vCPUs (AMD EPYC).", "rev-vdW-DF2 relaxation of a slab in our DFT code (100 atoms): 112 s on 16 vCPUs (AMD EPYC).", "rev-vdW-DF2 single point on a slab in our DFT code, with a search for lower electronic states, 3 runs (100 to 136 atoms): 64 to 610 s each on 16 vCPUs (AMD EPYC).", "r²SCAN+rVV10 single point on a slab in our DFT code, with a search for lower electronic states, 2 runs (100 to 136 atoms): 253 to 307 s each on 16 vCPUs (AMD EPYC).", "optB88-vdW single point on a slab in our DFT code, with a search for lower electronic states, 2 runs (100 to 136 atoms): 78 to 145 s each on 16 vCPUs (AMD EPYC).", "RPBE single point on a slab in our DFT code, with a search for lower electronic states, 2 runs (100 to 136 atoms): 63 to 135 s each on 16 vCPUs (AMD EPYC).", "searches for saddles and their ends with a learned potential, and not DFT (136 atoms): 25 s on one shared H100.", "rev-vdW-DF2 force constants of an adsorbate by finite differences in our DFT code, 6 runs (136 atoms): 1,262 to 2,004 s each on 16 vCPUs (AMD EPYC, Intel Xeon)."]}